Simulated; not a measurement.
{"formula": "LiAc3Mn2O9", "space_group": "P-3m1", "property": "band gap", "method": {"name": "HSE06, without phonons or spin–orbit coupling, but for the values that name the coupling", "program": "dft", "known_error": "In our tests on 44 magnetic insulators of 3d metals, HSE06 missed the measured gap, mostly an edge of absorption, by 0.7 eV on average, and was usually too wide."}, "notes": ["Excitations within a partly filled d shell can absorb light far below this gap.", "That is with the moments along c, and is only an estimate, since a magnet's band edges may be other states in the two methods.", "The remaining notes are on the crystal's structure and ground state.", "r²SCAN+U can choose the wrong magnetic order, or give one to a crystal that really has none."], "values": {"band_gap_eV": 3.74, "gap_type": "indirect", "valence_top_at": "Γ", "conduction_bottom_at": "K", "least_direct_gap_eV": 4.09, "least_direct_gap_at": "K", "band_gap_with_spin_orbit_eV": 3.63, "sizes_of_the_largest_moments_within_atomic_spheres_μB": {"Mn": 2.54}}, "structure": {"cell": {"a": 5.519, "c": 6.782}, "sites": [["Li", "1a", 0, 0, 0], ["Mn", "2d", "1/3", "2/3", 0.3304], ["Ac", "1b", 0, 0, 0.5], ["Ac", "2d", "1/3", "2/3", 0.8411], ["O", "3f", 0.5, 0, 0.5], ["O", "6i", 0.1745, 0.8255, 0.1771]], "relaxed_in": "r²SCAN+U (U = 1.7 eV on Mn)", "starting_structure": "a calculated one from the Alexandria database"}, "ground_state": {"method": "r²SCAN+U", "program": "dft", "energy_above_hull_meV_per_atom": 0, "band_gap_eV": 2.65, "band_gap_with_spin_orbit_eV": 2.53, "magnetic_order": "antiferromagnetic"}, "notes_on_the_results": {"notes": ["The gap with spin–orbit coupling is HSE06's, less the 0.11 eV that the coupling takes from the gap in r²SCAN+U on this structure."]}, "run_times": {"this_property": ["HSE06 single point with band energies (15 atoms, 36 k-points, bands at 3 k-points, spin-polarised): 47 s on 32 vCPUs (AMD EPYC)."]}}